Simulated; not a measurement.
{"formula": "Fr2AgBiF6", "space_group": "Fm-3m", "property": "spin–orbit splittings at the band edges", "method": {"name": "r²SCAN with spin–orbit coupling", "program": "dft", "known_error": "In our tests on 11 semiconductors with no atom heavier than tellurium, r²SCAN's split-off energies were typically 5% under the measured ones (in Carrier and Wei, arXiv:cond-mat/0403409), while its gaps are usually too narrow, and its spin splittings have had only one test against measurement (Sakano et al., arXiv:1205.3005)."}, "notes": ["The bands, and so the gap, were made self-consistent with spin–orbit coupling, with no atom moved.", "The crystal has an inversion, which with time reversal keeps every level twofold, so no band's spins are split.", "The remaining notes are on the crystal's structure and ground state.", "Nearly all the compounds of Fr from which the hull is built are copies of like elements' compounds, so a missing competing phase is likelier than usual.", "r²SCAN puts Cu's and Ag's filled d levels too high, so such a compound's gap is typically 1 to 2 eV too narrow, and can close.", "With spin–orbit coupling a gap in r²SCAN is usually too narrow, so it needn't be nearer the real one than the gap without."], "values": {"r²SCAN_gap_without_the_coupling_eV": 3.26, "r²SCAN_gap_with_the_coupling_eV": 2.84, "valence_top_at": "X", "conduction_bottom_at": "Γ", "valence_spin_splitting_meV": 0, "valence_spin_splitting_coefficient_α_eV_Å": 0, "conduction_spin_splitting_meV": 0, "conduction_spin_splitting_coefficient_α_eV_Å": 0}, "structure": {"cell": {"a": 9.422}, "sites": [["Fr", "8c", 0.25, 0.25, 0.25], ["Ag", "4a", 0, 0, 0], ["Bi", "4b", 0.5, 0.5, 0.5], ["F", "24e", 0.2597, 0, 0]], "relaxed_in": "r²SCAN", "starting_structure": "a guess, made by putting other elements into another crystal's structure, with its cell estimated from like compounds, by learned potentials and a fit to DFT's volumes"}, "ground_state": {"method": "r²SCAN", "program": "dft", "energy_above_hull_meV_per_atom": 0, "magnetic_order": "none"}, "notes_on_the_results": {"notes": ["Without the coupling, neither edge is a threefold level that lies clear of the other bands, so no split-off energy is given."]}, "run_times": {"this_property": ["r²SCAN+SOC single point with band energies (10 atoms, 4×4×4 k-mesh, with a search for the band edges over many further k-points): 38 s on 16 vCPUs (AMD EPYC)."]}}